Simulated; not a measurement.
{"formula": "Cu2MgSiSeS3", "space_group": "Cm", "property": "refractive index and optical absorption", "method": {"name": "r²SCAN by independent particles, moved to HSE06's gap, without excitons, local fields, phonons or spin–orbit coupling", "program": "dft", "known_error": "In our tests on 54 crystals with direct gaps over 1.2 eV, it missed the refractive index measured below the gap by 3% on average, while Abbe numbers were about a quarter too high, and absorption near the edge was often only half the measured."}, "notes": ["The onsets share the error of HSE06's gap. In our tests on 80 compounds of Cu or Ag, HSE06 missed the measured gap by 0.35 eV on average, and was usually too narrow.", "The remaining notes are on the crystal's structure and ground state.", "r²SCAN puts Cu's and Ag's filled d levels too high, so such a compound's gap is typically 0.6 to 1.1 eV too narrow, and can close."], "structure": {"cell": {"a": 7.73, "b": 7.721, "c": 6.441, "beta": 126.3}, "sites": [["Cu", "4b", 0, 0.236, 0], ["Mg", "2a", 0.4919, 0, 0.4728], ["Si", "2a", 0.9838, 0, 0.4828], ["Se", "2a", 0.3495, 0, 0.7463], ["S", "2a", 0.8866, 0, 0.7335], ["S", "4b", 0.364, 0.2769, 0.2341]], "relaxed_in": "r²SCAN", "starting_structure": "a calculated one from the Open Quantum Materials Database"}, "values": {"refractive_index_at_long_wavelengths": 2.44, "electronic_permittivity": 5.95, "refractive_index_at_589_nm": 2.58, "refractive_index_at_589_nm_by_polarisation": {"along b": 2.54, "at 15° from a": 2.56, "at 52° from c": 2.64}, "birefringence_at_long_wavelengths": 0.082, "birefringence_at_589_nm": 0.105, "abbe_number": null, "onset_of_direct_absorption_at_1_per_μm_eV": 2.81, "onset_above_band_gap_eV": 0.12, "onset_of_direct_absorption_at_10_per_μm_eV": 3.64, "direct_absorption_at_589_nm_per_μm": 0, "efficiency_of_an_ideal_solar_cell_0.5_μm_thick_by_direct_absorption_percent": 6.8}, "ground_state": {"method": "r²SCAN", "program": "dft", "energy_above_hull_meV_per_atom": 15, "magnetic_order": "none"}, "notes_on_the_results": {"notes": ["Every transition is moved up by 0.80 eV, which makes the least direct gap 2.69 eV, as in HSE06. That is also its band gap.", "The transition across r²SCAN's least direct gap, at Γ, is allowed: its Kane energy 2|p|²/m is 2.0 eV, as a mean over polarisations. That is summed over the 2 transitions within about 0.03 eV of the lowest.", "Some polarisation reaches 1 per μm at 2.74 eV, and at 3.04 eV all of them do, a spread of 0.30 eV.", "Up to 10 eV, the mean ε₂, smoothed, has peaks of 8.8 at 5.0 eV and 8.8 at 7.6 eV.", "The mean index rises by 0.1299 from 656 to 486 nm, for an Abbe number of 12.2, which doesn't count, since the crystal absorbs at or near those wavelengths.", "Sunlight (AM1.5G) offers 4.1 mA/cm² above the band gap of 2.69 eV, of which a film 500 nm thick on a mirror, with no reflection at its front, absorbs 3.1. With only the radiative loss of a perfect absorber with that gap, a film's efficiency would be 6.8%."]}, "run_times": {"this_property": ["HSE06 single point with band energies (8 atoms, 60 k-points, bands at 3 k-points): 39 s on 16 vCPUs (AMD EPYC).", "r²SCAN single point with independent-particle optics, 2 runs (8 atoms, 5×5×5 k-mesh): 18 s (1 k-point for the optics, 14 empty bands) and 2.6 min (31 empty bands) on 4 vCPUs (AMD EPYC).", "Together these used 22 vCPU-minutes."]}}